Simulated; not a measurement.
{"formula": "SiC", "space_group": "P3m1", "property": "second-order optical susceptibility", "method": {"name": "r²SCAN perturbation theory to third order, for the electrons at low frequency with the ions held", "program": "Our DFT code, with our own scripts for the figures over directions", "known_error": "In our tests on 17 crystals with gaps over 1.5 eV in r²SCAN, a main entry was typically 15% from the one measured with infrared light and at worst 3 times it, in NaNO₂, and small entries were far rougher."}, "notes": ["The response has local fields but no excitons, and keeps r²SCAN's own gap, which is about 2.5 eV on its k-mesh, though a mesh can miss the band edges.", "d is half of χ⁽²⁾, in Voigt's notation with x along a and z along c. Symmetry, and Kleinman's at low frequency, gives the entries that aren't listed, and all change sign in the inverted crystal.", "A powder's d is Kurtz and Perry's root mean square over orientations, which ignores phase matching. The largest d is a size, without its sign.", "Miller's ratio is the powder's d over the cube of the mean linear susceptibility.", "The remaining notes are on the crystal's structure and ground state.", "The gap in r²SCAN is typically 20 to 30% too narrow, by our tests."], "caution": "The crystal's structure or ground state is in some doubt; see the notes after the results.", "values": {"powder_d_pm_per_V": 6.1, "largest_d_with_pump_and_harmonic_polarised_alike_pm_per_V": 10.9, "light_polarised_for_that_d": "along c", "d_pm_per_V": {"d33": 10.9, "d31": -5.69, "d22": 0.0}, "refractive_indices_for_light_polarised": {"across c": 2.557, "along c": 2.592}, "miller_ratio_pm_per_V": 0.035}, "measured": ["Measured on SiC (phase not stated): refractive index 2.654 (single crystal, at 589 nm, in the basal plane, 298 K).", "Measured on SiC (6H, P63mc): refractive index 2.68 (at 620 nm, along c, 293 K).", "Measured on SiC (phase not stated): refractive index 2.648 (at 589 nm, in the basal plane).", "Measured on SiC (moissanite, hexagonal, P63mc): refractive index 2.69 (single crystal, at 589 nm, along c).", "Measured on SiC (hexagonal, P63mc): refractive index 2.65 (at 589 nm, in the basal plane, 298 K).", "Measured on SiC (phase not stated): refractive index 2.691 (at 589 nm, along c)."], "structure": {"cell": {"a": 3.079, "c": 35.243}, "sites": [["Si", "1a", 0, 0, 0], ["Si", "1a", 0, 0, 0.143], ["Si", "1a", 0, 0, 0.3572], ["Si", "1a", 0, 0, 0.5714], ["Si", "1a", 0, 0, 0.7143], ["Si", "1b", "1/3", "2/3", 0.0715], ["Si", "1b", "1/3", "2/3", 0.2857], ["Si", "1b", "1/3", "2/3", 0.4286], ["Si", "1b", "1/3", "2/3", 0.6429], ["Si", "1b", "1/3", "2/3", 0.8572], ["Si", "1c", "2/3", "1/3", 0.2143], ["Si", "1c", "2/3", "1/3", 0.5], ["Si", "1c", "2/3", "1/3", 0.7857], ["Si", "1c", "2/3", "1/3", 0.9286], ["C", "1a", 0, 0, 0.0536], ["C", "1a", 0, 0, 0.1965], ["C", "1a", 0, 0, 0.4109], ["C", "1a", 0, 0, 0.6249], ["C", "1a", 0, 0, 0.7679], ["C", "1b", "1/3", "2/3", 0.1252], ["C", "1b", "1/3", "2/3", 0.3392], ["C", "1b", "1/3", "2/3", 0.4822], ["C", "1b", "1/3", "2/3", 0.6966], ["C", "1b", "1/3", "2/3", 0.9109], ["C", "1c", "2/3", "1/3", 0.2679], ["C", "1c", "2/3", "1/3", 0.5536], ["C", "1c", "2/3", "1/3", 0.8392], ["C", "1c", "2/3", "1/3", 0.9822]], "relaxed_in": "r²SCAN", "starting_structure": "a measured one from the Crystallography Open Database"}, "ground_state": {"method": "r²SCAN", "program": "our DFT code", "energy_above_hull_meV_per_atom": 0, "magnetic_order": "none"}, "notes_on_the_results": {"notes": ["The remaining notes are on the crystal's structure and ground state.", "Another structure of this formula is level with the crystal within the error of its estimate. The estimate rests on a stored DFT result in VASP's r²SCAN, shifted by a fit to the scale of our DFT code's r²SCAN. Only the shift depends on a structure that a learned potential relaxed."]}, "run_times": {"this_property": ["Our DFT code, r²SCAN DFPT Raman tensors and χ⁽²⁾ with their ground state (28 atoms, 25 k-points, 338-point k-mesh for the density and further k-points of its own for the field's response): 2.0 min on 16 vCPUs (AMD EPYC)."]}}